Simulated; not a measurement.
{"formula": "FeCr2Se4", "space_group": "C2/m", "property": "surface energy and band edges", "of": {"face": "(1 1 0)", "termination": "half a plane of Fe, with Se at 0.43 Å beneath it as cut"}, "method": {"name": "r²SCAN on a slab", "program": "dft", "known_error": "Magnets with a gap are untested, and on ten faces of other crystals ionisation energies were on average 0.8 eV too low in r²SCAN and 0.4 eV off in HSE06, and up to 1.7 and 1.1 too low."}, "notes": ["The slab was started in the crystal's magnetic order, and no other was tried at the face.", "The band edges are the crystal's own, and leave out the face's states in the gap.", "The moments are sizes, for each element's outermost atoms, however deep those lie. Each is within a sphere whose radius is about 0.4 of its atom's shortest bond, so a change in that bond at the face changes the value by that alone.", "The cut leaves half of one plane on each side, and a face that ends in a whole plane can have very different values.", "The cut breaks 10.3 Cr–Se (2.51 to 2.59 Å) and 7.7 Fe–Se (2.56 to 2.63 Å) bonds per nm², for the two new faces together.", "The slab's atoms weren't shaken in DFT, so any distortion that orders the orbitals at the face may have been missed. In our tests with a U on six faces whose ions have a choice of orbitals, shaking lowered two surface energies, by 12 and 23%.", "The slab is bare and stoichiometric. A learned potential (PET-OMat) chose its cut and starting positions, from which r²SCAN relaxed it, with its middle held. A reconstruction may have been missed.", "The remaining notes are on the crystal's structure and ground state.", "r²SCAN's large moments can open a gap in a chalcogenide or pnictide of Fe, Co or Ni that is really a metal, as FeSe is, though a real gap may also be over twice as wide.", "r²SCAN can choose the wrong magnetic order, or give one to a crystal that really has none."], "caution": "Some of these results are doubtful; see the notes after them.", "values": {"surface_energy_J_per_m2": 0.77, "ionisation_energy_eV": 5.49, "electron_affinity_eV": 5.05, "gap_at_face_eV": 0.21, "filled_surface_states_above_valence_top_eV": 0.23, "tensile_surface_stress_averaged_over_directions_N_per_m": -0.4, "outer_atoms_move_out_from_slab_middle_A": {"Fe": -1.58}, "moment_within_spheres_of_topmost_atoms_μB": {"Fe": 3.3, "Cr": 2.95}, "their_moment_within_spheres_in_the_crystal_μB": {"Fe": 3.4, "Cr": 2.86}}, "structure": {"cell": {"a": 13.468, "b": 3.65, "c": 6.29, "beta": 118.41}, "sites": [["Fe", "2a", 0, 0, 0], ["Cr", "4i", 0.2563, 0, 0.2374], ["Se", "4i", 0.1228, 0, 0.7909], ["Se", "4i", 0.3643, 0, 0.7028]], "relaxed_in": "r²SCAN", "starting_structure": "a calculated one from the Materials Project", "slab": {"atoms": 70, "thickness_A": 17.4, "surface_cell": {"a": 6.92, "b": 11.34, "gamma": 83.3}}}, "ground_state": {"method": "r²SCAN", "program": "dft", "energy_above_hull_meV_per_atom": 23, "magnetic_order": "antiferromagnetic"}, "notes_on_the_results": {"notes": ["Relaxing forms new Fe–Se bonds of 2.49 Å in place of severed ones.", "It moves Fe atoms by up to 1.9 Å, so the values are of a face that has rearranged, and may no longer end as it was cut.", "A calculation of the band edges in HSE06 failed.", "Another cut of this face gives 0.7 J/m².", "The remaining notes are on the crystal's structure and ground state.", "Against the structure on which the magnetic orders were first compared, the lowest one's relaxation strains the crystal by up to 2.0% and shifts atoms by up to 0.06 Å."]}, "run_times": {"this_property": ["The learned potential PET-OMat, first guess at the structure, which DFT may not use (14 atoms): 11 s on 4 vCPUs (AMD EPYC).", "The learned potential PET-OMat, screening and relaxations of candidate slabs, 3 runs (at most 96 atoms): from 55 s (1 face) to 3.4 min (16 faces) on 16 vCPUs, summing to 5.3 min.", "r²SCAN relaxation in a fixed cell, 11 runs (spin-polarised, cell with vacuum): from 35 s (28 atoms, 14 k-points, 5 steps) to 8.0 min (70 atoms, 8 k-points, 5 steps) on 16 vCPUs, summing to 26 min.", "r²SCAN single point, 20 runs (spin-polarised): from 17 s (14 atoms, 150 k-points) to 10 min (70 atoms, 15 k-points, cell with vacuum) on 16 vCPUs (AMD EPYC), summing to 40 min.", "r²SCAN single point with band energies, 6 runs (spin-polarised): from 14 s (14 atoms, 100 k-points, bands at 1 k-point) to 13 min (70 atoms, 15 k-points, bands at 17 k-points, cell with vacuum) on 16 vCPUs (AMD EPYC), summing to 32 min.", "r²SCAN single point with band energies (14 atoms, 36 k-points, bands at 1 k-point, spin-polarised): 18 s on 4 vCPUs (AMD EPYC).", "HSE06 single point with band energies (14 atoms, 36 k-points, bands at 7 k-points, spin-polarised): 87 s on 16 vCPUs (AMD EPYC).", "HSE06 single point (28 atoms, 10 k-points, spin-polarised, cell with vacuum): 79 min on 16 vCPUs (AMD EPYC).", "HSE06 single point (42 atoms, 6 k-points, spin-polarised, cell with vacuum): 2.8 h on 32 vCPUs (AMD EPYC).", "HSE06 single point, unfinished (28 atoms, 12 k-points, spin-polarised, cell with vacuum): 5.0 h on 16 vCPUs (AMD EPYC).", "HSE06 single point, unfinished (42 atoms, 6 k-points, spin-polarised, cell with vacuum): 5.0 h on 32 vCPUs (AMD EPYC).", "HSE06 single point, with its SCF unconverged, 4 runs (6 k-points, spin-polarised, cell with vacuum): from 8.8 min (42 atoms) to 36 min (56 atoms) on 32 vCPUs (AMD EPYC), summing to 89 min.", "Together these used 427 vCPU-hours.", "These runs were for 5 cuts of its faces together."]}}